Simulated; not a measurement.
{"step": "HI* + O* → OH* + I*", "face": "Mo(110)", "about": "Part of a network of reactions for the thermal atomic layer deposition of Mo on itself. The slab was cut from the crystal at rev-vdW-DF2's lattice (a = 3.149 Å), and is 6.7 Å thick, with its lowest 50% of atoms held. In rev-vdW-DF2's tests of this slab with Cl, CO and an adatom, a finer k-mesh than the energies' moved an energy of adsorption by up to 0.03 eV (1.5%), a wider cell (where the site was the same) by 0.02 eV (0.8%), and more held layers by 0.02 eV (0.9%), where the percentages are of those energies' mean size. ", "method": "Plane-wave PAW DFT in our DFT code. rev-vdW-DF2 made the structures and vibrations, from starts that learned potentials proposed, and r²SCAN+rVV10, optB88-vdW and RPBE are single points on those structures. optB88-vdW is close kin to rev-vdW-DF2, so their agreement shows little, and RPBE has no dispersion, so it binds large fragments too weakly. A star marks what is adsorbed. Each fragment is alone in its cell on a clean face, where a film that grows is crowded and rough. Energies are electronic, with no zero-point energy unless they say so. The slab is Mo64, with its lowest 32 atoms held, in a cell of 1.12 nm² by 25 Å, with a dipole correction. Its k-mesh is 2×2 shifted for structures and 3×3 for energies, which are extrapolated from a Gaussian smearing of 0.2 eV. Each energy had a search for lower electronic states. rev-vdW-DF2's also tested for a magnet, and the other methods have spin only where it found one. Wavenumbers are with the slab held still, so by the reduced mass the stretch of a bond to one of its atoms is too low, by up to about half where that atom is much the lighter. Reactants and products are each at their lowest found, and apart, from runs that aren't among those timed here. Atoms count as bonded within 1.22 times the sum of their covalent radii plus 0.1 Å, and hollows of different stacking aren't told apart.", "search": "The learned potential PET-MAD began 18 scans and 40 guesses with the bonds half made, and refined the lowest, which it also tried at 24 other places. Another learned potential climbed from 32 copies of the lowest tops. DFT tried 3 of the lowest paths, and a lower one may exist. Moves between sites and conformers are taken to be faster than the step. One calculator jumped between all these structures, which is the likely cause of any warning on its trajectory's energy.", "known_errors": ["Against 15 barriers of small molecules on Ru, Rh, Ir and NiAl, derived from measurements (three are those of functionals that match molecular beams, one of them RPBE), the mean absolute error was 0.41 eV (46% of the mean size) in rev-vdW-DF2, 0.50 (55%) in r²SCAN+rVV10, 0.35 (39%) in optB88-vdW and 0.16 (18%) in RPBE. On average rev-vdW-DF2 put the 7 from the gas 0.56 eV (77%) too low, the 5 splittings on the surface 0.29 eV (31%) too low and the 3 recombinations 0.28 eV (22%) too high. In rev-vdW-DF2, 29 differences between them of over 0.2 eV (0.87 on average) were 58% off, and 86% had the right sign. So rev-vdW-DF2 missed our pass mark (0.2 eV and 25%, with differences under 50% off and 85% right in sign). RPBE met it. Trends between faces are barely tested. No measured case had a halogen, a precursor or a large ligand, or was on Mo or a silicide.", "A random 162 steps were searched again on PET-MAD alone, about three times as hard and from another seed. In rev-vdW-DF2 its top was over 0.1 eV lower (about 14% of a typical barrier) in 24, and that much higher in 11. Only 10 of the lower ones were converged saddles that lead to the products, and those were at most 0.5 eV lower.", "As a test of the program alone, VASP made r²SCAN+rVV10 single points on the same structures for 1099 steps of smaller fragments without spin. Its barriers differed from our DFT code's by a mean 0.004 eV (0.6% of their mean size), and by at most 0.03."], "outcome": "The top is a saddle that was converged on DFT's forces, with a negative curvature along its mode. DFT relaxations from its two sides gave the structures before and after it. Those could stop at 0.05 eV/Å, so either may be a shelf and no true minimum.", "top_above_the_reactants_eV": {"rev-vdW-DF2": 0.1, "r²SCAN+rVV10": 0.1, "optB88-vdW": 0.12, "RPBE": 0.18, "range": "0.08 eV, 64% of their mean size (0.02 eV without RPBE)"}, "reaction_energy_eV": {"rev-vdW-DF2": -1.33, "r²SCAN+rVV10": -1.49, "optB88-vdW": -1.32, "RPBE": -1.26, "range": "0.23 eV, 17% of their mean size (0.17 eV without RPBE)", "signs": "agree"}, "rates": {"about": "By transition-state theory, at kT/h over the highest in free energy of the top and the two sides, with no tunnelling, diffusion or count of equivalent paths. Where two fragments meet, a constant is per site, and is to be multiplied by both coverages. The adsorbate's atoms vibrate harmonically on a rigid slab, with imaginary modes and those under 50 cm⁻¹ raised to that, which understates the entropy of what is loosely bound.", "°C": [200, 300, 400], "forward": {"rev-vdW-DF2_zero_point_change_to_the_top_eV": -0.03, "rev-vdW-DF2_prefactor_over_the_top_at_300_°C_per_s": "3.9e+12", "log10_rate_constant_per_s": {"rev-vdW-DF2": [11.8, 11.9, 12.1], "r²SCAN+rVV10": [11.8, 12.0, 12.1], "optB88-vdW": [11.6, 11.8, 11.9], "RPBE": [10.9, 11.2, 11.4], "range": [0.9, 0.8, 0.7], "range_without_RPBE": [0.2, 0.2, 0.2]}}, "backward": {"rev-vdW-DF2_zero_point_change_to_the_top_eV": -0.17, "rev-vdW-DF2_prefactor_over_the_top_at_300_°C_per_s": "6.1e+12", "log10_rate_constant_per_s": {"rev-vdW-DF2": [-0.7, 1.7, 3.4], "r²SCAN+rVV10": [-2.4, 0.3, 2.2], "optB88-vdW": [-0.8, 1.6, 3.3], "RPBE": [-0.9, 1.5, 3.2], "range": [1.7, 1.4, 1.2], "range_without_RPBE": [1.7, 1.4, 1.2]}}}, "in_rev-vdW-DF2": {"apart": {"HI*": "I to 2 Mo", "O*": "O to 3 Mo", "I*": "I to 3 Mo", "OH*": "O to 3 Mo"}, "along_the_path": {"before": {"eV_against_the_top_on_the_structures_mesh": -0.14, "parting_I1–H2_Å": 1.73, "forming_H2–O3_Å": 3.03, "bonded": "I to 2 Mo; O to 3 Mo"}, "top": {"eV_against_the_top_on_the_structures_mesh": 0.0, "parting_I1–H2_Å": 1.75, "forming_H2–O3_Å": 1.74, "bonded": "I to 3 Mo; O to 3 Mo"}, "after": {"eV_against_the_top_on_the_structures_mesh": -1.23, "parting_I1–H2_Å": 3.1, "forming_H2–O3_Å": 0.97, "bonded": "I to 3 Mo; O to 3 Mo"}}, "at_the_top": {"bonds_to_the_slab_Å": {"I1–Mo(s)": [2.84, 2.91, 3.39], "O3–Mo(s)": [2.08, 2.08, 2.12]}, "own_bonds_Å": {"I1–H2": 1.75}, "bader_charge_e": -1.08, "bader_charges_e": {"I1": -0.07, "H2": 0.09, "O3": -1.1}, "work_function_eV": {"clean": 4.84, "with_it": 4.38}, "d_band_centre_of_the_bonded_atoms_when_clean_eV": -0.21, "largest_move_of_a_slab_atom_Å": 0.12, "wavenumbers_cm-1": "389i 58 90 97 321 373 503 521 1302", "structure_Å": "I1 0.00 0.00 2.51; H2 0.22 -1.74 2.43; O3 0.70 -2.97 1.29; Mo(s) 1.31 0.42 0.02; Mo(s) -0.66 -2.13 -0.05; Mo(s) -1.51 0.45 0.06; Mo(s) 2.19 -2.20 0.07; Mo(s) 0.39 -4.69 0.10"}}, "run_times": ["a search for a fragment's poses with the learned potential PET-MAD (66 atoms): 102 s on 16 vCPUs (AMD EPYC).", "a search for a step's saddles with the learned potential PET-MAD (67 atoms): 1,376 s on 16 vCPUs (AMD EPYC).", "rev-vdW-DF2 search for a saddle and its ends in our DFT code, with the learned potential PET-MAD choosing the steps (67 atoms): 831 s on 16 vCPUs (AMD EPYC).", "rev-vdW-DF2 relaxation of a slab in our DFT code (64 atoms): 29 s on 16 vCPUs (AMD EPYC).", "rev-vdW-DF2 single point on a slab in our DFT code, with a search for lower electronic states, 3 runs (64 to 67 atoms): 20 to 281 s each on 16 vCPUs (AMD EPYC).", "r²SCAN+rVV10 single point on a slab in our DFT code, with a search for lower electronic states, 2 runs (64 to 67 atoms): 166 to 222 s each on 16 vCPUs (AMD EPYC).", "optB88-vdW single point on a slab in our DFT code, with a search for lower electronic states, 2 runs (64 to 67 atoms): 41 to 46 s each on 16 vCPUs (AMD EPYC).", "RPBE single point on a slab in our DFT code, with a search for lower electronic states, 2 runs (64 to 67 atoms): 45 to 57 s each on 16 vCPUs (AMD EPYC).", "searches for saddles and their ends with a learned potential, and not DFT (67 atoms): 15 s on one shared H100.", "rev-vdW-DF2 force constants of an adsorbate by finite differences in our DFT code (67 atoms): 336 s on 16 vCPUs (AMD EPYC)."]}